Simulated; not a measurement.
{"material": "amorphous Y₀.₉Nb₀.₁O₁.₆ on monolayer WSe₂", "family": "amorphous insulators on monolayer channels", "design": {"channel": "WSe2", "host": "Y", "guest": "Nb", "share": 0.1, "nitrogen": 0}, "what": "one periodic stack of partly crystallised Y₀.₉Nb₀.₁O₁.₆ and monolayer WSe₂, with two interfaces", "formula": "Nb4W12Y40H8O74Se24", "method": "A stack is periodic, with one perfect trigonal prismatic sheet of 12 formula units between the two faces of a film of the insulator. The film was melted and quenched alone by the learned potential PET-MAD, with every mass set to 25 u, and four hydrogens on each face, which extra anions balance (two H₂O in an oxide). Restraints kept it within 21 Å, the anions apart, and each hydrogen on an anion near its face. That potential, with D3's dispersion, laid the sheet on the film and set the stack's height. Then r²SCAN+rVV10 relaxed its atoms for up to about eight steps at Γ, and r²SCAN at one other k-point lined up the sheet and the film's middle by the potentials at their atoms. The insulator's edges are medians over 6 cells of the glass alone, which PET-MAD quenched and r²SCAN relaxed. They are from PBE0 with 1/ε∞ of exact exchange, in one snapshot of PET-MAD's zero-point and 300 K vibrations. The sheet is cut from the 2H crystal, as r²SCAN+rVV10 relaxes that. Its edges are the free sheet's in HSE06, each moved as spin–orbit coupling moves r²SCAN's. The code is our DFT code, but for the crystal, the spin–orbit shifts and the glass's ε∞, which are VASP's.", "check_against_measurements": {"summary": "This method failed its check, against 20 barriers for holes by photoemission on MoS₂ and WS₂ of one or more layers. A change of insulator was 1.31 eV off (root mean square), where 0.5 was allowed and predicting no change gives 1.28. The values were 1.0 eV off, and the worst, one each of TiO₂ and ZnO, 2.5 eV. Three changes of channel on silica were 0.95 eV off, against 0.57. Six conduction edges by internal photoemission were from 0.4 eV too low to 1.4 eV too high. These figures are from before hydrogen was tethered to the anions in the melt. The channel's gap, which the barrier for electrons subtracts, is unchecked, as are the density, the permittivity and the bonds.", "properties": {}}, "caveats": ["The barriers rest on the dipoles of the film's faces, which the potential and the assumed amount of hydrogen set, and the standard errors leave that out. The potential feels no long-range field, and nothing keeps a film unpolarised. So a stack's barriers are for the film's middle, between faces whose own can differ by 2 eV. An insulator that is grown on a sheet may meet it quite differently, and its screening of the sheet's gap isn't included.", "A stack has a gap if r²SCAN gives it over 0.3 eV at its one k-point. The others are averaged in, and the mean is unsound if they are the majority.", "By our own rule, a cell is partly crystallised if its cations' strongest Bragg peak is over half a perfect crystal's. Glassy ones have 0.15 to 0.4 of it, and some lie between.", "The hybrid's gaps of these glasses can miss those of real films by about 2 eV either way. Silica's is 9.9 eV against a measured 8.9 (Afanas'ev and Stesmans, 2000).", "The quick quench leaves defects in some films, such as molecules of water, or silicon with under four anions."], "this_stack": {"electron_barrier_ev": 2.41, "hole_barrier_ev": 1.527, "r2scan_gap_at_one_k_point_ev": 1.885}, "mean_of_all_stacks": {"electron_barrier_ev": 2.531, "hole_barrier_ev": 1.403, "percent_with_a_gap": 100.0}, "partly_crystallised": true, "strongest_bragg_peak_of_the_cations": 0.573, "closest_pair_across_without_hydrogen": {"atoms": "Se–O", "angstrom": 3.06}, "hydrogens_on_no_anion": 0, "oxygens_with_two_or_more_hydrogens": 0, "quench_ps": 14.4, "structure_from_learned_potential": {"lattice_angstrom": [[11.424, 0.0, 0.0], [-5.712, 9.894, 0.0], [0.0, 0.0, 23.437]], "sites_fractional": [["W", 0.152, 0.6632, 0.0597], ["Se", 0.82, 0.3309, 0.9895], ["Se", 0.8221, 0.3315, 0.1303], ["W", 0.3193, 0.0005, 0.0596], ["Se", 0.9878, 0.6654, 0.988], ["Se", 0.9879, 0.6646, 0.1313], ["W", 0.1534, 0.1642, 0.0597], ["Se", 0.8204, 0.8304, 0.9901], ["Se", 0.822, 0.8326, 0.1322], ["W", 0.3195, 0.4966, 0.061], ["Se", 0.9872, 0.1645, 0.9884], ["Se", 0.9879, 0.1651, 0.1309], ["W", 0.4895, 0.8335, 0.0604], ["Se", 0.1561, 0.4984, 0.9895], ["Se", 0.153, 0.4982, 0.1315], ["W", 0.4872, 0.332, 0.0598], ["Se", 0.1518, 0.9973, 0.9886], ["Se", 0.1532, 0.9984, 0.1316], ["W", 0.6552, 0.6661, 0.0616], ["Se", 0.3209, 0.3314, 0.9889], ["Se", 0.3197, 0.3296, 0.1309], ["W", 0.821, 0.9981, 0.0603], ["Se", 0.4871, 0.6637, 0.991], ["Se", 0.4861, 0.6659, 0.1315], ["W", 0.6546, 0.1636, 0.0601], ["Se", 0.3212, 0.8335, 0.9904], ["Se", 0.3193, 0.8327, 0.1285], ["W", 0.8226, 0.4995, 0.0596], ["Se", 0.4895, 0.1663, 0.9894], ["Se", 0.4864, 0.1643, 0.1299], ["W", 0.9872, 0.8311, 0.0605], ["Se", 0.6546, 0.5008, 0.9897], ["Se", 0.656, 0.4972, 0.1304], ["W", 0.9887, 0.3315, 0.0599], ["Se", 0.6548, 0.9975, 0.9887], ["Se", 0.6547, 0.9985, 0.1316], ["O", 0.7593, 0.4469, 0.6496], ["O", 0.9955, 0.2523, 0.2809], ["Y", 0.893, 0.2104, 0.6949], ["O", 0.7997, 0.3299, 0.7318], ["O", 0.7493, 0.6818, 0.5176], ["Y", 0.8402, 0.718, 0.3251], ["O", 0.2561, 0.0093, 0.7357], ["Y", 0.7394, 0.6362, 0.8359], ["Y", 0.9928, 0.3977, 0.4343], ["O", 0.7327, 0.7617, 0.7629], ["O", 0.2254, 0.853, 0.8274], ["Y", 0.4624, 0.3, 0.2767], ["Y", 0.2858, 0.9677, 0.4416], ["O", 0.002, 0.4681, 0.6623], ["Y", 0.8627, 0.871, 0.6884], ["O", 0.1339, 0.5759, 0.389], ["Y", 0.9137, 0.6797, 0.478], ["O", 0.875, 0.5469, 0.7921], ["O", 0.5387, 0.4705, 0.5797], ["O", 0.6505, 0.7095, 0.6369], ["O", 0.0966, 0.6523, 0.7357], ["O", 0.5172, 0.5205, 0.8265], ["O", 0.6799, 0.0919, 0.5481], ["Y", 0.8053, 0.9475, 0.8107], ["O", 0.2895, 0.2624, 0.612], ["O", 0.5666, 0.7702, 0.4536], ["Y", 0.4476, 0.647, 0.2875], ["Y", 0.2008, 0.163, 0.7061], ["Y", 0.1405, 0.0103, 0.561], ["O", 0.2414, 0.8743, 0.3568], ["O", 0.3673, 0.081, 0.2755], ["O", 0.7888, 0.0262, 0.4573], ["O", 0.2396, 0.22, 0.5059], ["O", 0.6442, 0.2776, 0.2501], ["O", 0.8754, 0.175, 0.7989], ["Y", 0.5458, 0.8325, 0.679], ["O", 0.3054, 0.5316, 0.6126], ["O", 0.9358, 0.2442, 0.597], ["O", 0.1154, 0.2898, 0.3904], ["O", 0.2153, 0.525, 0.7928], ["O", 0.0745, 0.9759, 0.6492], ["O", 0.9148, 0.6976, 0.683], ["Nb", 0.9063, 0.5322, 0.7112], ["O", 0.0314, 0.7906, 0.2827], ["O", 0.4937, 0.8281, 0.5711], ["Y", 0.4666, 0.0186, 0.5932], ["O", 0.367, 0.0899, 0.5265], ["O", 0.9595, 0.644, 0.567], ["Y", 0.1544, 0.8358, 0.6774], ["O", 0.2161, 0.5157, 0.2759], ["O", 0.0715, 0.9031, 0.478], ["O", 0.3225, 0.6893, 0.8769], ["Y", 0.5882, 0.2588, 0.6948], ["O", 0.1109, 0.306, 0.7139], ["Y", 0.679, 0.3694, 0.4177], ["O", 0.2234, 0.2176, 0.806], ["O", 0.4669, 0.7923, 0.3555], ["O", 0.9901, 0.4169, 0.8668], ["Y", 0.8128, 0.2609, 0.2935], ["O", 0.5022, 0.0573, 0.4155], ["Y", 0.3442, 0.6453, 0.4221], ["Y", 0.42, 0.9775, 0.7758], ["Y", 0.5613, 0.9501, 0.4767], ["Y", 0.4534, 0.4877, 0.6615], ["O", 0.4443, 0.3267, 0.72], ["O", 0.1079, 0.5053, 0.5276], ["O", 0.5178, 0.0408, 0.6824], ["O", 0.8097, 0.5896, 0.3968], ["Y", 0.4549, 0.665, 0.8104], ["Y", 0.7695, 0.3214, 0.8253], ["Y", 0.4541, 0.3093, 0.8219], ["O", 0.9183, 0.9215, 0.3669], ["O", 0.4307, 0.6236, 0.7173], ["O", 0.6688, 0.7433, 0.3063], ["O", 0.6476, 0.785, 0.8696], ["O", 0.9953, 0.0147, 0.7551], ["O", 0.3565, 0.5045, 0.488], ["O", 0.2225, 0.1076, 0.3956], ["Y", 0.1375, 0.6706, 0.3068], ["O", 0.0035, 0.2406, 0.4911], ["O", 0.5137, 0.3498, 0.4797], ["O", 0.6661, 0.413, 0.8626], ["O", 0.5357, 0.874, 0.7741], ["Y", 0.1693, 0.001, 0.311], ["Y", 0.1894, 0.368, 0.5508], ["O", 0.4976, 0.4994, 0.2411], ["Y", 0.0968, 0.3068, 0.809], ["Y", 0.1308, 0.9821, 0.8235], ["O", 0.6804, 0.0453, 0.3134], ["O", 0.3109, 0.7651, 0.6644], ["O", 0.242, 0.2447, 0.2867], ["Y", 0.5512, 0.6642, 0.5328], ["O", 0.7685, 0.9958, 0.6834], ["O", 0.8182, 0.3132, 0.3794], ["O", 0.9286, 0.5003, 0.2773], ["Nb", 0.4282, 0.2796, 0.5503], ["Y", 0.7659, 0.6152, 0.6022], ["O", 0.3285, 0.1151, 0.8737], ["O", 0.844, 0.4363, 0.4853], ["O", 0.3539, 0.7915, 0.26], ["Y", 0.2626, 0.7055, 0.5665], ["Y", 0.2137, 0.5532, 0.6984], ["O", 0.5278, 0.2346, 0.6034], ["Y", 0.03, 0.0682, 0.4349], ["Y", 0.7008, 0.8997, 0.3668], ["Nb", 0.1653, 0.3478, 0.3117], ["O", 0.2349, 0.8852, 0.5909], ["Y", 0.913, 0.4341, 0.572], ["Y", 0.4618, 0.9783, 0.3235], ["O", 0.9228, 0.8564, 0.8541], ["O", 0.3581, 0.4957, 0.3587], ["O", 0.5575, 0.1907, 0.7898], ["Nb", 0.8566, 0.1076, 0.5351], ["Y", 0.1263, 0.639, 0.8308], ["O", 0.3292, 0.8061, 0.4805], ["O", 0.9313, 0.002, 0.5521], ["O", 0.515, 0.346, 0.3621], ["Y", 0.3526, 0.3379, 0.4186], ["H", 0.6008, 0.2089, 0.2213], ["H", 0.9081, 0.5221, 0.2403], ["H", 0.3436, 0.8106, 0.2207], ["H", 0.5777, 0.5522, 0.2187], ["H", 0.632, 0.788, 0.9096], ["H", 0.3599, 0.772, 0.8982], ["H", 0.3599, 0.0659, 0.8959], ["H", 0.9892, 0.4038, 0.9075]]}, "structure_after_r2scan": {"lattice_angstrom": [[11.424, 0.0, 0.0], [-5.712, 9.894, 0.0], [0.0, 0.0, 23.437]], "sites_fractional": [["W", 0.1676, 0.7325, 0.0577], ["Se", 0.8334, 0.3989, 0.9862], ["Se", 0.8347, 0.4002, 0.1282], ["W", 0.3344, 0.0682, 0.0569], ["Se", 0.0032, 0.7335, 0.9853], ["Se", 0.0016, 0.7325, 0.1291], ["W", 0.1676, 0.2326, 0.0565], ["Se", 0.8377, 0.9016, 0.9867], ["Se", 0.8365, 0.9006, 0.1291], ["W", 0.3341, 0.5654, 0.0576], ["Se", 0.0009, 0.2329, 0.9856], ["Se", 0.0029, 0.234, 0.1288], ["W", 0.5024, 0.9001, 0.0582], ["Se", 0.1687, 0.567, 0.9864], ["Se", 0.1676, 0.5658, 0.1292], ["W", 0.5015, 0.4013, 0.0562], ["Se", 0.1671, 0.0653, 0.9852], ["Se", 0.1681, 0.067, 0.1287], ["W", 0.6697, 0.7344, 0.0577], ["Se", 0.3341, 0.4001, 0.9849], ["Se", 0.3334, 0.3979, 0.1279], ["W", 0.8355, 0.0672, 0.0578], ["Se", 0.5013, 0.7327, 0.9873], ["Se", 0.5016, 0.7319, 0.1293], ["W", 0.6673, 0.2329, 0.0575], ["Se", 0.3356, 0.9006, 0.987], ["Se", 0.3347, 0.9017, 0.1282], ["W", 0.8364, 0.5677, 0.0565], ["Se", 0.5024, 0.2346, 0.9856], ["Se", 0.4999, 0.2352, 0.1278], ["W", 0.0025, 0.8991, 0.0574], ["Se", 0.6698, 0.569, 0.9851], ["Se", 0.6698, 0.5668, 0.1275], ["W", 0.0017, 0.4, 0.0574], ["Se", 0.668, 0.0661, 0.9863], ["Se", 0.6689, 0.0673, 0.1293], ["O", 0.7632, 0.4303, 0.6398], ["O", 0.9789, 0.2125, 0.2848], ["Y", 0.9003, 0.1974, 0.6943], ["O", 0.8222, 0.3272, 0.7217], ["O", 0.7302, 0.6541, 0.5114], ["Y", 0.8214, 0.6871, 0.3249], ["O", 0.3248, 0.0444, 0.7149], ["Y", 0.7527, 0.6317, 0.8341], ["Y", 0.9782, 0.3567, 0.4355], ["O", 0.7451, 0.7525, 0.7608], ["O", 0.2155, 0.8549, 0.7982], ["Y", 0.4489, 0.2651, 0.2784], ["Y", 0.2715, 0.9393, 0.4447], ["O", 0.039, 0.5126, 0.6453], ["Y", 0.878, 0.8609, 0.687], ["O", 0.114, 0.5318, 0.3862], ["Y", 0.8975, 0.6548, 0.4711], ["O", 0.8422, 0.531, 0.7757], ["O", 0.5333, 0.4474, 0.5787], ["O", 0.6434, 0.6945, 0.6314], ["O", 0.086, 0.6204, 0.7407], ["O", 0.5196, 0.5152, 0.8347], ["O", 0.6803, 0.0693, 0.5564], ["Y", 0.7859, 0.9482, 0.796], ["O", 0.292, 0.2668, 0.6186], ["O", 0.5399, 0.7462, 0.4577], ["Y", 0.4277, 0.6094, 0.2891], ["Y", 0.2204, 0.162, 0.7076], ["Y", 0.1224, 0.9637, 0.5658], ["O", 0.2223, 0.838, 0.3604], ["O", 0.3539, 0.0449, 0.2776], ["O", 0.7734, 0.9843, 0.4683], ["O", 0.2254, 0.1844, 0.5149], ["O", 0.6282, 0.2357, 0.2512], ["O", 0.8891, 0.1782, 0.7967], ["Y", 0.5604, 0.8251, 0.6776], ["O", 0.3027, 0.5287, 0.6115], ["O", 0.9409, 0.2317, 0.5994], ["O", 0.1007, 0.2525, 0.3923], ["O", 0.2356, 0.5336, 0.7982], ["O", 0.0907, 0.9734, 0.6567], ["O", 0.9197, 0.6884, 0.6737], ["Nb", 0.9099, 0.5238, 0.7008], ["O", 0.015, 0.7582, 0.2838], ["O", 0.465, 0.8136, 0.5779], ["Y", 0.4338, 0.9827, 0.6111], ["O", 0.3442, 0.0473, 0.5351], ["O", 0.9482, 0.6222, 0.5561], ["Y", 0.1629, 0.8326, 0.6962], ["O", 0.2004, 0.4757, 0.2733], ["O", 0.0541, 0.8771, 0.4799], ["O", 0.3525, 0.7433, 0.8676], ["Y", 0.5931, 0.2516, 0.6932], ["O", 0.122, 0.3139, 0.7157], ["Y", 0.6651, 0.335, 0.4184], ["O", 0.2315, 0.2151, 0.8085], ["O", 0.4399, 0.7487, 0.3559], ["O", 0.9981, 0.43, 0.8623], ["Y", 0.7947, 0.2177, 0.2968], ["O", 0.4852, 0.019, 0.4196], ["Y", 0.3203, 0.6118, 0.4253], ["Y", 0.442, 0.9723, 0.7677], ["Y", 0.541, 0.9248, 0.4888], ["Y", 0.453, 0.4776, 0.6603], ["O", 0.4607, 0.3361, 0.7227], ["O", 0.0945, 0.4718, 0.521], ["O", 0.5713, 0.0489, 0.684], ["O", 0.7915, 0.5519, 0.3925], ["Y", 0.469, 0.6629, 0.8109], ["Y", 0.7824, 0.3279, 0.8179], ["Y", 0.4667, 0.3069, 0.8217], ["O", 0.8926, 0.8789, 0.3726], ["O", 0.4396, 0.6197, 0.7179], ["O", 0.6471, 0.7081, 0.3094], ["O", 0.675, 0.793, 0.8659], ["O", 0.0076, 0.996, 0.7602], ["O", 0.3435, 0.4689, 0.4882], ["O", 0.208, 0.0754, 0.3978], ["Y", 0.1178, 0.6335, 0.3071], ["O", 0.9933, 0.1987, 0.4951], ["O", 0.4953, 0.3055, 0.4818], ["O", 0.6789, 0.4076, 0.8646], ["O", 0.5693, 0.8774, 0.7753], ["Y", 0.1566, 0.9663, 0.3134], ["Y", 0.1763, 0.3418, 0.5549], ["O", 0.4885, 0.4664, 0.2408], ["Y", 0.1113, 0.3124, 0.809], ["Y", 0.1277, 0.9746, 0.8311], ["O", 0.6599, 0.0042, 0.3193], ["O", 0.3423, 0.7984, 0.6918], ["O", 0.2289, 0.2104, 0.2872], ["Y", 0.5322, 0.632, 0.5332], ["O", 0.7825, 0.9815, 0.6954], ["O", 0.8001, 0.2709, 0.3819], ["O", 0.9139, 0.4579, 0.2775], ["Nb", 0.4111, 0.2495, 0.5536], ["Y", 0.7615, 0.6011, 0.5958], ["O", 0.3443, 0.0984, 0.869], ["O", 0.8299, 0.404, 0.4828], ["O", 0.3316, 0.7563, 0.2589], ["Y", 0.2244, 0.6697, 0.5656], ["Y", 0.2249, 0.5553, 0.7006], ["O", 0.5066, 0.2051, 0.6077], ["Y", 0.014, 0.0359, 0.4359], ["Y", 0.6736, 0.8567, 0.3744], ["Nb", 0.1516, 0.313, 0.3127], ["O", 0.2084, 0.8395, 0.6039], ["Y", 0.8992, 0.408, 0.5686], ["Y", 0.4423, 0.9378, 0.3273], ["O", 0.9517, 0.8042, 0.863], ["O", 0.3378, 0.459, 0.3597], ["O", 0.5746, 0.1919, 0.7868], ["Nb", 0.8454, 0.0717, 0.5425], ["Y", 0.1444, 0.6517, 0.8306], ["O", 0.3006, 0.7691, 0.4825], ["O", 0.9047, 0.9598, 0.5737], ["O", 0.4968, 0.3102, 0.3637], ["Y", 0.3369, 0.3051, 0.4206], ["H", 0.5733, 0.1543, 0.2294], ["H", 0.882, 0.4734, 0.2419], ["H", 0.3239, 0.7851, 0.2211], ["H", 0.5804, 0.5304, 0.2303], ["H", 0.6736, 0.8049, 0.9063], ["H", 0.3972, 0.8205, 0.8924], ["H", 0.387, 0.0616, 0.8926], ["H", 0.9855, 0.4151, 0.9029]]}, "definitions": "The barrier for holes is the channel's valence edge less the insulator's, and that for electrons is the insulator's conduction edge less the channel's. By our own rule, the glass's valence edge passes over one filled level for every 20 anions, which in oxides usually puts it 0.2 to 0.7 eV under the highest, and with nitrogen can put it further. Its conduction edge passes over up to as many empty levels that are spread over fewer than ten atoms.", "run_times": ["r²SCAN and HSE06 on the channel in our DFT code, 2 runs (3 to 12 atoms): 24 to 45 s each on 16 vCPUs (AMD EPYC, Intel Xeon).", "melt, quench and vibrations of the glass with PET-MAD, 6 runs (99 atoms): 1,892 to 1,961 s each on 4 vCPUs (AMD EPYC).", "r²SCAN relaxation of the glass in our DFT code, 6 runs (99 atoms): 139 to 394 s each on 16 vCPUs (AMD EPYC).", "levels of the glass in our DFT code, once with HSE06 and twice with dielectric-dependent PBE0, 6 runs (99 atoms): 186 to 513 s each on 16 vCPUs (AMD EPYC).", "melt and quench of the film with PET-MAD, 16 runs (126 atoms): 1,921 to 4,593 s each on 4 vCPUs (AMD EPYC).", "relaxation of the sheet on the film with PET-MAD and D3, 16 runs (162 atoms): 393 to 769 s each on 4 vCPUs (AMD EPYC, Intel Xeon).", "r²SCAN+rVV10 relaxation of the stack in our DFT code, 15 runs (162 atoms): 89 to 144 s each on 16 vCPUs (AMD EPYC, Intel Xeon).", "r²SCAN+rVV10 relaxation of the stack in our DFT code, with no result as it stopped with an error, 2 runs: 157 to 203 s each on 16 vCPUs (AMD EPYC)."]}